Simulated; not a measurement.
{"formula": "RbH2SI", "space_group": "Pmma", "property": "electric field gradients and quadrupole couplings", "method": {"name": "r²SCAN+rVV10", "program": "dft", "known_error": "In our tests on 74 crystals, 83 quadrupole couplings of various elements lay typically 10% from the measured ones, and within 25% four times in five, though small ones can be far off."}, "notes": ["The gradients are for atoms at rest. Vzz is the tensor's principal value of largest size. A coupling is the size of eQVzz/h, for the isotope's tabulated quadrupole moment Q (Stone, IAEA, INDC(NDS)-0833, 2021).", "Spin–orbit coupling is left out, which can move the gradients at and beside I. In our tests it moved some heavy elements' by next to nothing, and Bi's in Bi₂Se₃ by over half.", "Our tests had no ²H.", "The remaining notes are on the crystal's structure and ground state.", "The gap in r²SCAN+rVV10 is typically 20 to 30% too narrow, by our tests.", "With spin–orbit coupling a gap in r²SCAN+rVV10 is usually too narrow, so it needn't be nearer the real one than the gap without."], "caution": "Some of these results are doubtful; see the notes after them.", "values": {"sites": {"Rb": {"Vzz_1e21_V_per_m2": 3.85, "asymmetry": 0.1, "isotope": "87Rb", "quadrupole_coupling_size_MHz": 12.4, "highest_NQR_line_MHz": 6.22}, "H": {"Vzz_1e21_V_per_m2": 1.91, "asymmetry": 0.15, "isotope": "2H", "quadrupole_coupling_size_MHz": 0.132, "highest_NQR_line_MHz": 0.104}, "S": {"Vzz_1e21_V_per_m2": -19.7, "asymmetry": 0.67, "isotope": "33S", "quadrupole_coupling_size_MHz": 33.1, "highest_NQR_line_MHz": 17.8}, "I": {"Vzz_1e21_V_per_m2": -3.19, "asymmetry": 0.85, "Vzz_axis": "along a", "isotope": "127I", "quadrupole_coupling_size_MHz": 53.1, "highest_NQR_line_MHz": 14.4}}}, "structure": {"cell": {"a": 9.829, "b": 5.34, "c": 5.872}, "sites": [["Rb", "2a", 0, 0, 0], ["H", "4k", 0.25, 0.1852, 0.4207], ["S", "2e", 0.25, 0, 0.579], ["I", "2f", 0.25, 0.5, 0.0545]], "relaxed_in": "r²SCAN+rVV10", "starting_structure": "a calculated one, made by putting other elements into a structure from the Materials Project or the Crystallography Open Database and relaxing it with the learned potential PET-OMat"}, "ground_state": {"method": "r²SCAN+rVV10", "program": "dft", "energy_above_hull_meV_per_atom": 34, "magnetic_order": "none"}, "notes_on_the_results": {"notes": ["By Löwdin's projections, I's p orbital along the axis of Vzz holds 1.92 electrons, and the two across it 1.90 each on average. These counts move charge from anions to cations, so they compare only between sites with like neighbours, and to about 0.03 electron. In our tests an imbalance of under 0.2 electron followed the gradient poorly.", "Where the asymmetry is near 1, Vzz's sign and axis say little.", "The remaining notes are on the crystal's structure and ground state.", "The crystal's relaxation moved far from the starting structure."]}, "run_times": {"this_property": ["r²SCAN+rVV10 single point with electric field gradients (10 atoms, 120 k-points): 18 s on 4 vCPUs (Intel Xeon).", "r²SCAN+rVV10 single point (10 atoms, 120 k-points): 22 s on 4 vCPUs (Intel Xeon).", "Together these used 2.7 vCPU-minutes."]}}